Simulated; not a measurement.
{"formula": "CeCrOS2", "space_group": "C2/m", "property": "electric field gradients and quadrupole couplings", "method": {"name": "r²SCAN", "program": "dft", "known_error": "In our tests on 74 crystals, none a known magnet or with a U, 83 quadrupole couplings lay typically 10% from the measured ones, but small ones can be far off, and in four salts with nearly degenerate d orbitals Fe's Mössbauer splittings were mostly 1.6 to 3 times too large."}, "notes": ["The gradients are for atoms at rest. Vzz is the tensor's principal value of largest size. A coupling is the size of eQVzz/h, for the isotope's tabulated quadrupole moment Q (Stone, IAEA, INDC(NDS)-0833, 2021). A site's number counts its element's sites in the structure's order.", "Spin–orbit coupling is left out, which can move the gradients at and beside Ce. In our tests it moved some heavy elements' by next to nothing, and Bi's in Bi₂Se₃ by over half.", "The gradients are those of the magnetic state, whose order, uneven filling of the orbitals or slight distortion can give a site a gradient or an asymmetry that the structure's symmetry forbids. Where it makes a site's atoms differ, the largest is given. An NQR line leaves out the hyperfine field of that order, which would split it.", "The remaining notes are on the crystal's structure and ground state.", "r²SCAN leaves the 4f electron of trivalent Ce at the Fermi level, which can make an insulator a metal. A partly filled 4f shell has several states in r²SCAN, and a calculation can end in one that is up to 0.1 eV per atom above the lowest.", "Without a U, r²SCAN can turn an insulating sulfide or selenide with moments into a metal, as r²SCAN did GaV₄S₈ in our tests, though most such metals had no gap in HSE06 either.", "r²SCAN can give a metal moments that are too large, or that the real one lacks, and can choose the wrong order."], "caution": "Some of these results are doubtful; see the notes after them.", "values": {"sites": {"Ce": {"Vzz_1e21_V_per_m2": null}, "Cr1": {"Vzz_1e21_V_per_m2": -0.84, "asymmetry": 0.93, "isotope": "53Cr", "quadrupole_coupling_size_MHz": 3.06, "highest_NQR_line_MHz": 1.73}, "Cr2": {"Vzz_1e21_V_per_m2": -5.43, "asymmetry": 0.17, "isotope": "53Cr", "quadrupole_coupling_size_MHz": 19.7, "highest_NQR_line_MHz": 9.89}, "O": {"Vzz_1e21_V_per_m2": 3.13, "asymmetry": 0.22, "Vzz_axis": "towards a neighbouring Cr", "isotope": "17O", "quadrupole_coupling_size_MHz": 1.94, "highest_NQR_line_MHz": 0.576}, "S1": {"Vzz_1e21_V_per_m2": -4.06, "asymmetry": 0.38, "isotope": "33S", "quadrupole_coupling_size_MHz": 6.81, "highest_NQR_line_MHz": 3.48}, "S2": {"Vzz_1e21_V_per_m2": -5.32, "asymmetry": 0.58, "isotope": "33S", "quadrupole_coupling_size_MHz": 8.93, "highest_NQR_line_MHz": 4.71}}}, "structure": {"cell": {"a": 11.467, "b": 3.722, "c": 7.96, "beta": 90.09}, "sites": [["Ce", "4i", 0.2326, 0, 0.7064], ["Cr", "2a", 0, 0, 0], ["Cr", "2d", 0, 0.5, 0.5], ["O", "4i", 0.333, 0, 0.4398], ["S", "4i", 0.0425, 0, 0.3022], ["S", "4i", 0.3644, 0, 0.0297]], "relaxed_in": "r²SCAN", "starting_structure": "a measured one from the Crystallography Open Database"}, "ground_state": {"method": "r²SCAN", "program": "dft", "energy_above_hull_meV_per_atom": 0, "magnetic_order": "ferromagnetic", "kind_of_order_is_decided_in_this_method": false}, "notes_on_the_results": {"notes": ["In 10²¹ V/m², Vzz comes out as +11.6 (asymmetry 0.44) at Ce. That isn't given as a value, since the f shell may be partly filled, and this calculation can't be relied on for which of its orbitals are filled.", "By Löwdin's projections, O's p orbital along the axis of Vzz holds 1.61 electrons, and the two across it 1.65 each on average. These counts move charge from anions to cations, so they compare only between sites with like neighbours, and to about 0.03 electron. In our tests an imbalance of under 0.2 electron followed the gradient poorly.", "At Cr1, Cr2, S1 and S2, a coarser mesh of k-points may change the gradient by up to a quarter, or by 0.04 × 10²¹ V/m² where it is small.", "Where the asymmetry is near 1, Vzz's sign and axis say little.", "The remaining notes are on the crystal's structure and ground state.", "The magnetic order is undecided, since the runs disagree on how the lowest states rank."]}, "run_times": {"this_property": ["r²SCAN single point with electric field gradients (10 atoms, 2,400 k-points, spin-polarised): 9.4 min on 32 vCPUs (AMD EPYC).", "r²SCAN single point with electric field gradients (10 atoms, 1,080 k-points, spin-polarised): 4.5 min on 16 vCPUs (AMD EPYC).", "r²SCAN single point (10 atoms, 540 k-points, spin-polarised): 1.8 min on 16 vCPUs (AMD EPYC).", "Together these used 6.7 vCPU-hours."]}}